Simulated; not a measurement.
{"step": "Hf(N(CH3)2)4(NH)* → Hf(N(CH3)2)3(NH)* + N(CH3)2*", "face": "HfN(100)", "about": "Part of a network of reactions for the thermal atomic layer deposition of HfN on itself. The slab was cut from the crystal at rev-vdW-DF2's lattice (a = 4.529 Å), and is 6.9 Å thick, with its lowest 50% of atoms held and Hf and N outermost. In rev-vdW-DF2 it had the lowest surface energy of 6 endings with the film's own formula, of 6 low-index faces that aren't polar, each in its smallest cell. In rev-vdW-DF2's tests of this slab with Cl, CO and an adatom, a finer k-mesh than the energies' moved an energy of adsorption by up to 0.02 eV (1.1%), a wider cell (where the site was the same) by 0.01 eV (0.6%), and more held layers by 0.07 eV (3.0%), where the percentages are of those energies' mean size. Its low work function can bring the program's warning of density in the vacuum, but 7.5 Å more vacuum moved the energies of NH₃, NH₂ and Br by at most 0.001 eV (0.1% of their binding). Vibrations are taken on a rigid slab, so by the reduced mass the stretch of a bond to one of its N, other than H's, can be a quarter or more too low.", "method": "Plane-wave PAW DFT in our DFT code. rev-vdW-DF2 made the structures and vibrations, from starts that learned potentials proposed, and r²SCAN+rVV10, optB88-vdW and RPBE are single points on those structures. optB88-vdW is close kin to rev-vdW-DF2, so their agreement shows little, and RPBE has no dispersion, so it binds large fragments too weakly. A star marks what is adsorbed. Each fragment is alone in its cell on a clean face, where a film that grows is crowded and rough. Energies are electronic, with no zero-point energy unless they say so. The slab is Hf60N60, with its lowest 60 atoms held, in a cell of 1.54 nm² by 27.5 Å, with a dipole correction. Its k-mesh is 2×2 shifted for structures and 3×3 shifted for energies, which are extrapolated from a Gaussian smearing of 0.2 eV. Each energy had a search for lower electronic states. rev-vdW-DF2's also tested for a magnet, and the other methods have spin only where it found one. Wavenumbers are with the slab held still, so by the reduced mass the stretch of a bond to one of its atoms is too low, by up to about half where that atom is much the lighter. Reactants and products are each at their lowest found, and apart, from runs that aren't among those timed here. Atoms count as bonded within 1.22 times the sum of their covalent radii plus 0.1 Å, and hollows of different stacking aren't told apart.", "search": "The learned potential PET-MAD began 18 scans and 40 guesses with the bonds half made, and refined the lowest, which it also tried at 24 other places. Another learned potential climbed from 32 copies of the lowest tops. DFT tried 2 of the lowest paths, and a lower one may exist. Moves between sites and conformers are taken to be faster than the step. One calculator jumped between all these structures, which is the likely cause of any warning on its trajectory's energy.", "known_errors": ["Against 15 barriers of small molecules on Ru, Rh, Ir and NiAl, derived from measurements (three are those of functionals that match molecular beams, one of them RPBE), the mean absolute error was 0.41 eV (46% of the mean size) in rev-vdW-DF2, 0.50 (55%) in r²SCAN+rVV10, 0.35 (39%) in optB88-vdW and 0.16 (18%) in RPBE. On average rev-vdW-DF2 put the 7 from the gas 0.56 eV (77%) too low, the 5 splittings on the surface 0.29 eV (31%) too low and the 3 recombinations 0.28 eV (22%) too high. In rev-vdW-DF2, 29 differences between them of over 0.2 eV (0.87 on average) were 58% off, and 86% had the right sign. So rev-vdW-DF2 missed our pass mark (0.2 eV and 25%, with differences under 50% off and 85% right in sign). RPBE met it. Trends between faces are barely tested. No measured case had a halogen, a precursor or a large ligand, or was on Mo or a silicide.", "In all 26 whole reactions that were checked against tabulated enthalpies (of metal halides, carbonyls and RuO₄), all four methods put the way from the gaseous precursor to the film too far uphill, by a mean 1.6 to 1.9 eV a molecule (47% to 57% of the mean size). Their spread doesn't show this error, and how it's shared among the steps is unknown.", "A random 162 steps were searched again on PET-MAD alone, about three times as hard and from another seed. In rev-vdW-DF2 its top was over 0.1 eV lower (about 14% of a typical barrier) in 24, and that much higher in 11. Only 10 of the lower ones were converged saddles that lead to the products, and those were at most 0.5 eV lower.", "As a test of the program alone, VASP made r²SCAN+rVV10 single points on the same structures for 1099 steps of smaller fragments without spin. Its barriers differed from our DFT code's by a mean 0.004 eV (0.6% of their mean size), and by at most 0.03."], "outcome": "The top is a saddle that was converged on DFT's forces, with a negative curvature along its mode. DFT relaxations from its two sides gave the structures before and after it. Those could stop at 0.05 eV/Å, so either may be a shelf and no true minimum.", "top_above_the_reactants_eV": {"rev-vdW-DF2": 0.61, "r²SCAN+rVV10": 0.69, "optB88-vdW": 0.61, "RPBE": 0.46, "range": "0.23 eV, 39% of their mean size (0.08 eV without RPBE)"}, "reaction_energy_eV": {"rev-vdW-DF2": -0.26, "r²SCAN+rVV10": -0.22, "optB88-vdW": -0.26, "RPBE": -0.87, "range": "0.65 eV, 161% of their mean size (0.04 eV without RPBE)", "signs": "agree"}, "rates": {"about": "By transition-state theory, at kT/h over the highest in free energy of the top and the two sides, with no tunnelling, diffusion or count of equivalent paths. Where two fragments meet, a constant is per site, and is to be multiplied by both coverages. The adsorbate's atoms vibrate harmonically on a rigid slab, with imaginary modes and those under 50 cm⁻¹ raised to that, which understates the entropy of what is loosely bound.", "°C": [200, 300, 400], "forward": {"rev-vdW-DF2_zero_point_change_to_the_top_eV": -0.04, "rev-vdW-DF2_prefactor_over_the_top_at_300_°C_per_s": "1.2e+13", "log10_rate_constant_per_s": {"rev-vdW-DF2": [6.9, 8.1, 8.8], "r²SCAN+rVV10": [6.1, 7.4, 8.3], "optB88-vdW": [7.0, 8.1, 8.9], "RPBE": [8.6, 9.4, 10.0], "range": [2.5, 2.0, 1.7], "range_without_RPBE": [0.9, 0.7, 0.6]}}, "backward": {"rev-vdW-DF2_zero_point_change_to_the_top_eV": 0.06, "rev-vdW-DF2_prefactor_over_the_top_at_300_°C_per_s": "5.5e+10", "log10_rate_constant_per_s": {"rev-vdW-DF2": [0.9, 2.6, 3.8], "r²SCAN+rVV10": [0.5, 2.2, 3.5], "optB88-vdW": [0.8, 2.5, 3.7], "RPBE": [-4.0, -1.5, 0.3], "range": [4.9, 4.1, 3.5], "range_without_RPBE": [0.4, 0.4, 0.3]}}}, "in_rev-vdW-DF2": {"apart": {"Hf(N(CH3)2)4(NH)*": "Hf to 4 Hf and 1 N; N to 1 Hf (×4)", "Hf(N(CH3)2)3(NH)*": "Hf to 4 Hf and 1 N; N to 1 Hf (×3)", "N(CH3)2*": "N to 1 Hf"}, "along_the_path": {"before": {"eV_against_the_top_on_the_structures_mesh": -0.6, "parting_Hf1–N33_Å": 2.51, "bonded": "Hf to 4 Hf and 1 N; N to 1 Hf (×4)"}, "top": {"eV_against_the_top_on_the_structures_mesh": 0.0, "parting_Hf1–N33_Å": 3.67, "bonded": "Hf to 4 Hf and 1 N; N to 1 Hf (×4)"}, "after": {"eV_against_the_top_on_the_structures_mesh": -0.2, "parting_Hf1–N33_Å": 4.29, "bonded": "Hf to 4 Hf and 1 N; N to 1 Hf (×3); N to 2 Hf"}}, "at_the_top": {"bonds_to_the_slab_Å": {"Hf1–N(s)": [2.33], "Hf1–Hf(s)": [3.2, 3.25, 3.38, 3.56], "N6–Hf(s)": [2.34], "N15–Hf(s)": [2.31], "N33–Hf(s)": [2.26], "N38–Hf(s)": [2.1]}, "own_bonds_Å": {"Hf1–N6": 2.19, "C2–N6": 1.47, "N6–C7": 1.47, "Hf1–N15": 2.42, "C11–N15": 1.47, "N15–C16": 1.47, "Hf1–N24": 2.09, "C20–N24": 1.45, "N24–C25": 1.45, "C29–N33": 1.46, "N33–C34": 1.46, "Hf1–N38": 2.02}, "bader_charge_e": -1.54, "bader_charges_e": {"Hf1": 2.23, "C2": 0.3, "N6": -1.2, "C7": 0.29, "C11": 0.31, "N15": -1.22, "C16": 0.31, "C20": 0.34, "N24": -1.17, "C25": 0.35, "C29": 0.33, "N33": -1.16, "C34": 0.31, "N38": -1.44}, "work_function_eV": {"clean": 2.87, "with_it": 2.83}, "d_band_centre_of_the_bonded_atoms_when_clean_eV": 1.44, "largest_move_of_a_slab_atom_Å": 0.25, "wavenumbers_cm-1": "139i 53 60 70 77 91 101 107 112 118 136 146 162 171 177 181 200 211 220 228 234 238 247 252 255 269 276 285 292 294 309 318 324 344 392 432 461 467 481 497 513 517 575 622 892 907 910 949 1016 1018 1019 1040 1060 1061 1065 1066 1084 1093 1104 1109 1110 1112 1118 1125 1183 1186 1202 1222 1358 1369 1370 1382 1386 1387 1390 1397 1403 1408 1411 1414 1419 1423 1425 1429 1434 1437 1441 1446 1446 1455 1455 1460 2737 2762 2777 2803 2830 2832 2840 2851 2852 2854 2862 2888 2892 2896 2898 2899 2901 2933 2991 3010 3022 3027 3043 3051 3405", "structure_Å": "Hf1 0.00 0.00 2.45; C2 2.55 1.73 2.80; H3 3.03 0.82 2.42; H4 3.14 2.63 2.50; H5 2.56 1.70 3.91; N6 1.18 1.83 2.28; C7 0.59 3.05 2.87; H8 1.20 3.94 2.59; H9 -0.43 3.21 2.51; H10 0.58 3.01 3.98; C11 -2.80 2.15 2.85; H12 -2.29 3.02 2.39; H13 -3.88 2.24 2.60; H14 -2.71 2.25 3.95; N15 -2.25 0.88 2.34; C16 -3.07 -0.18 2.95; H17 -4.13 -0.13 2.61; H18 -2.69 -1.17 2.67; H19 -3.07 -0.11 4.06; C20 -0.73 0.70 5.41; H21 -0.02 1.15 6.14; H22 -1.20 1.52 4.86; H23 -1.52 0.20 6.01; N24 -0.04 -0.22 4.52; C25 0.66 -1.21 5.33; H26 1.23 -1.90 4.71; H27 -0.05 -1.81 5.95; H28 1.36 -0.72 6.04; C29 -2.40 -3.75 2.78; H30 -3.31 -3.43 2.24; H31 -2.50 -4.84 2.98; H32 -2.40 -3.24 3.76; N33 -1.19 -3.45 2.02; C34 -0.06 -3.89 2.83; H35 -0.07 -3.43 3.84; H36 -0.08 -4.99 3.00; H37 0.89 -3.61 2.36; N38 1.57 -1.24 2.19; H39 2.21 -1.67 2.86; Hf(s) -1.37 -2.29 0.08; Hf(s) 0.97 1.76 -0.05; Hf(s) 1.77 -1.41 0.11; Hf(s) -2.18 0.92 0.04; N(s) -0.22 -0.25 0.15"}}, "notes": ["Whatever has over nine atoms other than H is in a wider cell than the rest. Each energy is taken against its own cell's clean slab."], "run_times": ["a search for a fragment's poses with the learned potential PET-MAD (159 atoms): 2,479 s on 16 vCPUs (Intel Xeon).", "a search for a step's saddles with the learned potential PET-MAD (159 atoms): 3,289 s on 16 vCPUs (Intel Xeon).", "rev-vdW-DF2 search for a saddle and its ends in our DFT code, with the learned potential PET-MAD choosing the steps (159 atoms): 2,702 s on 16 vCPUs (AMD EPYC).", "rev-vdW-DF2 relaxation of a slab in our DFT code (120 atoms): 125 s on 16 vCPUs (AMD EPYC).", "a run of our DFT code that needed more memory, 2 runs (120 to 159 atoms): 305 to 345 s each on 16 vCPUs (AMD EPYC).", "rev-vdW-DF2 single point on a slab in our DFT code, with a search for lower electronic states, 2 runs (120 to 159 atoms): 626 to 1,102 s each on 32 vCPUs (AMD EPYC, Intel Xeon).", "r²SCAN+rVV10 single point on a slab in our DFT code, with a search for lower electronic states, 2 runs (120 to 159 atoms): 994 to 1,014 s each on 16 vCPUs (Intel Xeon).", "optB88-vdW single point on a slab in our DFT code, with a search for lower electronic states, 2 runs (120 to 159 atoms): 313 to 323 s each on 16 vCPUs (AMD EPYC, Intel Xeon).", "RPBE single point on a slab in our DFT code, with a search for lower electronic states, 2 runs (120 to 159 atoms): 226 to 469 s each on 16 vCPUs (Intel Xeon).", "rev-vdW-DF2 single point on a slab in our DFT code, with a search for lower electronic states (120 atoms): 122 s on 16 vCPUs (AMD EPYC).", "searches for saddles and their ends with a learned potential, and not DFT (159 atoms): 26 s on one shared H100.", "rev-vdW-DF2 force constants of an adsorbate by finite differences in our DFT code, 7 runs (159 atoms): 1,365 to 3,783 s each on 16 vCPUs (AMD EPYC, Intel Xeon)."]}